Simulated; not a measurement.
{"formula": "AgCuS", "space_group": "Pnma", "property": "band gap", "method": {"name": "HSE06, without phonons or spin–orbit coupling, but for the values that name the coupling", "program": "dft", "known_error": "In our tests on 80 compounds of Cu or Ag, HSE06 missed the measured gap by 0.35 eV on average, and was usually too narrow."}, "notes": ["The remaining notes are on the crystal's structure and ground state.", "A measured crystal that otherwise matches it is reported with a distortion to a lower symmetry, which the calculated one lacks."], "structure": {"cell": {"a": 8.156, "b": 3.98, "c": 6.577}, "sites": [["Ag", "4c", 0.0127, 0.25, 0.1787], ["Cu", "4c", 0.24, 0.25, 0.8015], ["S", "4c", 0.2268, 0.25, 0.4519]], "relaxed_in": "r²SCAN", "starting_structure": "a measured one from the Crystallography Open Database"}, "values": {"band_gap_eV": 1.22, "gap_type": "direct", "valence_top_at": "Γ", "conduction_bottom_at": "Γ", "least_direct_gap_eV": 1.22, "band_gap_with_spin_orbit_eV": 1.22}, "measured": ["Measured on AgCuS (room-temperature orthorhombic (beta), Cmc21): band gap 0.9 eV (optical diffuse reflectance).", "Measured on AgCuS (room-temperature orthorhombic (beta), Cmc21): band gap 1.25 eV (powder, 300 K, diffuse reflectance)."], "ground_state": {"method": "r²SCAN", "program": "dft", "energy_above_hull_meV_per_atom": 17, "band_gap_eV": 0.65, "magnetic_order": "none"}, "notes_on_the_results": {"notes": ["Spin–orbit coupling doesn't change the gap in r²SCAN on this structure, and so is taken not to change HSE06's.", "The remaining notes are on the crystal's structure and ground state.", "The crystal's relaxation began in space group Pmc2_1 with 12 atoms in the primitive cell, and ended within 0.03 Å of the higher symmetry of space group Pnma."]}, "run_times": {"this_property": ["HSE06 single point with band energies (12 atoms, 72 k-points, bands at 2 k-points): 34 s on 16 vCPUs (AMD EPYC).", "r²SCAN+SOC single point with band energies (12 atoms, 72 k-points, with a search for the band edges over many further k-points): 25 s on 16 vCPUs (AMD EPYC).", "Together these used 16 vCPU-minutes.", "Of these, the runs added for a study of the band edges with spin–orbit coupling (methods run: r²SCAN+SOC) used 6.7 vCPU-minutes.", "A calculation may also rest on runs that weren't added for it."]}}